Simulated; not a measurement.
{"formula": "RbPO2F2", "space_group": "Pnma", "property": "refractive index and optical absorption", "method": {"name": "r²SCAN by independent particles, moved to HSE06's gap, without excitons, local fields, phonons or spin–orbit coupling", "program": "dft", "known_error": "In our tests on 54 crystals with direct gaps over 1.2 eV, it missed the refractive index measured below the gap by 3% on average, while Abbe numbers were about a quarter too high, and absorption near the edge was often only half the measured."}, "notes": ["The onsets share the error of HSE06's gap. In our tests on 19 crystals other than halides to which it gave over 6 eV, HSE06 missed the measured gap, mostly an edge of absorption, by 0.65 eV on average, and was usually too narrow.", "The remaining notes are on the crystal's structure and ground state.", "The gap in r²SCAN is typically 20 to 30% too narrow, by our tests."], "values": {"refractive_index_at_long_wavelengths": 1.45, "electronic_permittivity": 2.11, "refractive_index_at_589_nm": 1.46, "refractive_index_at_589_nm_by_polarisation": {"along a": 1.44, "along b": 1.49, "along c": 1.45}, "birefringence_at_long_wavelengths": 0.049, "birefringence_at_589_nm": 0.051, "abbe_number": 93, "onset_of_direct_absorption_at_1_per_μm_eV": 8.01, "onset_above_band_gap_eV": 0.71, "onset_of_direct_absorption_at_10_per_μm_eV": 9.32, "direct_absorption_at_589_nm_per_μm": 0, "efficiency_of_an_ideal_solar_cell_0.5_μm_thick_by_direct_absorption_percent": 0.0}, "structure": {"cell": {"a": 7.932, "b": 6.562, "c": 7.727}, "sites": [["Rb", "4c", 0.1347, 0.25, 0.1415], ["P", "4c", 0.117, 0.25, 0.6836], ["O", "8d", 0.1165, 0.0529, 0.7757], ["F", "4c", 0.2677, 0.25, 0.5506], ["F", "4c", 0.4712, 0.25, 0.955]], "relaxed_in": "r²SCAN", "starting_structure": "a measured one from the Crystallography Open Database"}, "ground_state": {"method": "r²SCAN", "program": "dft", "energy_above_hull_meV_per_atom": 0, "magnetic_order": "none"}, "notes_on_the_results": {"notes": ["Every transition is moved up by 1.14 eV, which makes the least direct gap 7.34 eV, as in HSE06. The band gap in HSE06 is 7.30 eV, and without phonons nothing is absorbed between the two.", "The transition across r²SCAN's least direct gap, at Γ, is forbidden or nearly so: its Kane energy 2|p|²/m is under 0.01 eV. The first transition at that point whose mean Kane energy is 1 eV or more lies 1.12 eV higher.", "Direct absorption that is under 1 per μm, but can still matter in a thick piece, begins at the least direct gap of 7.34 eV.", "Some polarisation reaches 1 per μm at 7.45 eV, and at 8.70 eV all of them do, a spread of 1.25 eV. By axis, it is first reached at 8.44 eV along a, 7.45 eV along b and 8.70 eV along c.", "Up to 14 eV, the mean ε₂, smoothed, has peaks of 2.0 at 11.1 eV and 2.3 at 12.1 eV."]}, "run_times": {"this_property": ["HSE06 single point with band energies (24 atoms, 3×3×3 k-mesh, bands at 8 k-points): 40 s on 16 vCPUs (AMD EPYC).", "r²SCAN single point with independent-particle optics, 2 runs (24 atoms, 48 k-points): 31 s (1 k-point for the optics, 55 empty bands) and 8.7 min (88 empty bands) on 4 vCPUs (AMD EPYC).", "Together these used 47 vCPU-minutes."]}}